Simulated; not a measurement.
{"formula": "Ag3Sc3ZrSe8", "space_group": "R-3m", "property": "electric field gradients and quadrupole couplings", "method": {"name": "r²SCAN", "program": "dft", "known_error": "In our tests on 74 crystals, 83 quadrupole couplings of various elements lay typically 10% from the measured ones, and within 25% four times in five, though small ones can be far off."}, "notes": ["The gradients are for atoms at rest. Vzz is the tensor's principal value of largest size. A coupling is the size of eQVzz/h, for the isotope's tabulated quadrupole moment Q (Stone, IAEA, INDC(NDS)-0833, 2021). A site's number counts its element's sites in the structure's order.", "The remaining notes are on the crystal's structure and ground state.", "r²SCAN puts Cu's and Ag's filled d levels too high, so such a compound's gap is typically 0.6 to 1.1 eV too narrow, and can close."], "caution": "Some of these results are doubtful; see the notes after them.", "values": {"sites": {"Ag": {"Vzz_1e21_V_per_m2": -1.55, "asymmetry": 0.24}, "Sc": {"Vzz_1e21_V_per_m2": 0.198, "asymmetry": 0.89, "Vzz_axis": "at 82° to its shortest bond (to Se)", "isotope": "45Sc", "quadrupole_coupling_size_MHz": 1.05, "highest_NQR_line_MHz": 0.206}, "Zr": {"Vzz_1e21_V_per_m2": 0.175, "asymmetry": 0.0, "isotope": "91Zr", "quadrupole_coupling_size_MHz": 0.745, "highest_NQR_line_MHz": 0.224}, "Se1": {"Vzz_1e21_V_per_m2": 1.84, "asymmetry": 0.0}, "Se2": {"Vzz_1e21_V_per_m2": -4.32, "asymmetry": 0.46}}}, "structure": {"cell": {"a": 7.803, "c": 19.894}, "sites": [["Ag", "9d", 0.5, 0, 0.5], ["Sc", "9e", 0.5, 0, 0], ["Zr", "3a", 0, 0, 0], ["Se", "6c", 0, 0, 0.2563], ["Se", "18h", 0.1668, 0.8332, 0.5902]], "relaxed_in": "r²SCAN", "starting_structure": "a calculated one from the Alexandria database"}, "ground_state": {"method": "r²SCAN", "program": "dft", "energy_above_hull_meV_per_atom": 38, "magnetic_order": "none"}, "notes_on_the_results": {"notes": ["Where the asymmetry is near 1, Vzz's sign and axis say little."]}, "run_times": {"this_property": ["r²SCAN single point with electric field gradients (15 atoms, 5×5×5 k-mesh): 18 s on 4 vCPUs (AMD EPYC)."]}}